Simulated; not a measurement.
{"formula": "Na5HgF8", "space_group": "I-4", "property": "orbital make-up of the electronic states", "method": {"name": "r²SCAN, with Löwdin's projections of the states", "program": "our DFT code", "known_error": "In our tests on 61 crystals, our DFT code and VASP agreed within 0.05 eV on a centre and 1 point on a share nine times in ten, but another choice of orbitals often changes a share by 10 to 60% of itself, and typically moves a centre by 0.1 eV, or by 0.3 for an early metal's d and 0.7 for a metal's p."}, "notes": ["Our DFT code projects the states on free atoms' orbitals, made orthogonal by Löwdin's method, and our own script averages over energy, so counts and shares are approximate.", "A shell's centre is the mean energy of the middle 80% of its filled states, over all its element's atoms, and its marks are the means around their 10% and 90% points. Its count includes its share of the bonds, so a formally empty shell has one too.", "What a shell has below the lowest energy that is counted, as in the 2s bands of N, O and F, is left out, so its count can be short.", "Energies are from the valence-band top, and states are counted down to −12 eV, or −17 for Hg 5d. A shell may have gaps between its marks, so its centre is a mean and needn't be a level. Weight in a distant band can pull a mark far out, and the centre too.", "The shares of the highest filled and the lowest empty state are means over any states that are degenerate with them. Those within 0.3 eV can differ, since a flatter band nearby can outweigh that state.", "The rest of the states lies in shells that aren't named, such as most elements' outer s, or in no orbital, as between the atoms. Most metals' empty p shells aren't projected on, so their neighbours' counts and shares take in part of that weight.", "These states are calculated without spin–orbit coupling, which would split Hg 5d.", "The remaining notes are on the crystal's structure and ground state.", "r²SCAN can choose the wrong magnetic order, or give one to a crystal that really has none."], "structure": {"cell": {"a": 6.896, "c": 7.048}, "sites": [["Na", "2a", 0, 0, 0], ["Na", "8g", 0.1225, 0.2686, 0.6234], ["Hg", "2c", 0, 0.5, 0.25], ["F", "8g", 0.045, 0.199, 0.3023], ["F", "8g", 0.0808, 0.3161, 0.9417]], "relaxed_in": "r²SCAN", "starting_structure": "a calculated one from the Alexandria database"}, "values": {"filled_shells": {"Hg 5d": {"electrons_per_atom": 9.6, "centre_eV": -4.69, "lower_mark_eV": -5.7, "upper_mark_eV": -1.3}, "F 2p": {"electrons_per_atom": 5.7, "centre_eV": -1.32, "lower_mark_eV": -3.4, "upper_mark_eV": -0.2}}, "shares_within_0.3_eV_of_the_valence_band_top_percent": {"F 2p": 95, "Hg 5d": 4, "the rest": 1}, "shares_within_0.3_eV_of_the_conduction_band_bottom_percent": {"F 2p": 68, "Hg 5d": 31, "the rest": 1}, "shares_of_the_highest_filled_state_percent": {"F 2p": 94, "Hg 5d": 5, "the rest": 1}, "shares_of_the_lowest_empty_state_percent": {"F 2p": 67, "Hg 5d": 31, "the rest": 2}}, "ground_state": {"method": "r²SCAN", "program": "our DFT code", "energy_above_hull_meV_per_atom": 46, "magnetic_order": "antiferromagnetic"}, "notes_on_the_results": {"notes": ["The remaining notes are on the crystal's structure and ground state.", "At its size, the gap in r²SCAN is typically 20 to 40% too narrow, by our tests, and can be under half the real one."]}, "run_times": {"this_property": ["Our DFT code, r²SCAN single point with density of states (28 atoms, 75 k-points, 600-point k-mesh for the density of states, spin-polarised): 3.8 min on 16 vCPUs (Intel Xeon)."]}}